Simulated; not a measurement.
{"property": "formation energy and charge levels of a defect in a 2D semiconductor or insulator", "host": "monolayer InSe (GaSe type)", "formula": "InSe", "defect": "an adatom of Bi", "symbol": "Bi_ad", "series": ["Adatoms on monolayer InSe, with what is put in changing", "Monolayers with Bi as an adatom, with the host changing"], "method": "Plane-wave PAW DFT in our DFT code, on a free-standing monolayer that repeats only in its plane, with no symmetry and no vibrations. r²SCAN+rVV10 made 125 rough relaxations in a cell of 36 sites at one k-point, from different sites, remade bonds, random moves and net spins, and from the lowest neutral shapes among 120 relaxations in the learned potential PET-MAD and in another. r²SCAN+rVV10 relaxed the lowest few at each charge in the main cell of 144 sites at Γ, and HSE06, which has no dispersion here, relaxed the lowest few of those, and each charge's shape at the next. r²SCAN+rVV10 also tried HSE06's lowest. rev-vdW-DF2 relaxed only r²SCAN+rVV10's lowest, or failing that HSE06's. Each of these three functionals has its own lattice, which is held. Forces were brought under 0.025 eV/Å. The charges from −2 to +2 were tried. The screened hybrid is a single point on HSE06's structure. It is r²SCAN with a share of exact exchange that follows the sheet's calculated screening, from 14% at short range to 100% at long range. Spin–orbit coupling is only in the values that name it, which are single points with any moment along the normal. Each listed charge's lowest state in the main cell was tested by our DFT code's search for lower electronic states. A charged cell is corrected to a lone defect by our own form of the dielectric-slab correction (after Komsa and others, Phys. Rev. X 4, 031044), with r²SCAN+rVV10's static polarisabilities and the far atoms' potentials.", "lab_check_and_known_error": "This kind missed its lab check for levels, sites and ionisation energies, and passed it for the type of doping. The levels were measured by tunnelling in Mo and W dichalcogenides on substrates, while these sheets are free, and are themselves uncertain by 0.1 to 0.35 eV. With spin–orbit shifts added, HSE06's one-electron levels missed 21 measured depths by 0.30 eV on average (14% of the gap, against a mark of 10%), mostly by being shallower, and ordered 87% of clearly different pairs rightly. Its charge transition levels missed 12 by 0.29 eV (15%), the screened hybrid's by 0.27 (14%), and both ordered only 55% rightly. HSE06 had the measured type of doping in 24 of 26 cases, and the site, shape or spin in 10 of 14, some of them measured on thicker crystals, and two hosts' ionisation energies missed by 3% on average. Before doubtful measurements were set aside those were 25 of 29, 10 of 15 and, for three hosts, 6%. No formation energy was checked against a measurement. In r²SCAN+rVV10, and mostly in Mo and W dichalcogenides, a cell about twice as large moved formation energies and levels by 0.02 eV on average (under 1% of the mean energy or gap), though a shallow carrier's can move by 0.2. In that functional VASP repeated 49 formation energies to 0.02 eV on average (0.7% of their mean size), and 99 levels to under 0.01 eV (0.3% of the gap). In 59 cases from across this kind, a search with three times the starts found an HSE06 state that was over 0.1 eV lower (4% of a typical gap) at 10 of 195 charges, by up to 0.85 eV, though at none in a Mo or W dichalcogenide.", "definitions": "A defect counts as named while its guests stay near their sites and no other atom leaves its own by most of a bond. Other defects of the same atoms, such as swaps, weren't searched in full. Charge transition levels are thermodynamic, between the lowest shapes and spins found at each charge, and include the weakly screened energy of charging a sheet in vacuum. Of the band gaps, only the screened hybrid's and G₀W₀'s have that energy too, so a level just beyond another method's edge (a negative depth) can be inside a free sheet's gap. The screened hybrid's depths can be a few tenths of an eV too large, as its gap is mostly wider than G₀W₀'s and lacks spin–orbit coupling. A substrate or a dielectric would narrow the gap, and make donors and acceptors shallower. A carrier spreads over the cell if its mean weight on the outer half of the atoms is over 60% of that on all. A charge that is only such a carrier isn't counted, and a method that doesn't hold a charge has no value for its levels. A defect that is positive at mid-gap acts as a donor, and one that is negative as an acceptor, while a neutral one may still be a deep trap. There two charges are given where a level lies within 0.1 eV, and a neutral defect's spread carrier counts as given up. The screening length is 2π times the in-plane polarisability. One-electron levels are Kohn–Sham eigenvalues above that method's valence band, aligned by the far atoms with no charge correction. They're among the ten bands on either side of the last filled one, less those that spread over the cell. Without spin or spin–orbit coupling each holds two electrons. HSE06's solid reservoirs have r²SCAN+rVV10's cells, which are scaled to its own minimum unless they hold layers, chains or molecules. In a limit that is rich in one of the host's elements, the monolayer sets the other's, and no further compound is considered. A method in which the monolayer is unstable against its elements has no such limits. Heights count from the bent sheet, and nearest atoms are in Å from the defect's middle, with z along the normal. Moments are Hirshfeld's. A small v is a vacancy.", "notes": ["Bi_ad(+1) ended with other moments in r²SCAN+rVV10 with spin–orbit coupling than it started with.", "Bi_ad(0) has its shortest bond at 3.66 Å in r²SCAN+rVV10, which has dispersion, against HSE06's 3.92.", "Bi_ad(-1) has another spin within 0.05 eV in HSE06, so its spin is undecided.", "At the charge -2, HSE06 didn't hold a further electron at the defect.", "In the screened hybrid the charge +2 isn't listed as stable, since it's the lowest only at Fermi levels where the perfect sheet itself traps carriers, or within 0.05 eV of those."], "host_values": {"lattice_constants_Å": {"HSE06": [4.039], "r²SCAN+rVV10": [4.007], "rev-vdW-DF2": [4.049]}, "bonds_in_HSE06_Å": {"In–Se": [2.65], "In–In": [2.8]}, "band_gap_eV": {"HSE06": 2.27, "screened hybrid": 3.18, "r²SCAN+rVV10": 2.07, "rev-vdW-DF2": 1.46, "r²SCAN+rVV10 with spin–orbit coupling": 2.05, "G₀W₀ from r²SCAN, on HSE06's structure": 3.02}, "valence_band_from_the_vacuum_eV": {"HSE06": -6.43, "screened hybrid": -6.95, "r²SCAN+rVV10": -6.27, "rev-vdW-DF2": -6.16, "r²SCAN+rVV10 with spin–orbit coupling": -6.24}, "static_screening_length_in_r²SCAN+rVV10_Å": 40.1, "carriers_trapped_by_the_perfect_sheet": {"about": "In the same cells and methods, the sheet with no defect was searched for a pair of holes or of electrons that traps itself, from joined atoms and broken bonds, and in HSE06 for a single carrier, from a few distortions. A positive depth means that they are lower trapped than in the band, and a negative one that the state is metastable. No barrier to trapping was calculated, and none of this was checked against a measurement.", "states": [{"carriers": "a hole", "structure_in_HSE06": "No bond is made or broken. The largest moment is 0.09 μB, on Se.", "transition": "(+1/0)", "above_the_valence_band_eV": {"HSE06": -0.24, "screened hybrid": 0.2}}, {"carriers": "two holes", "structure_in_HSE06": "One In lies 1.09 Å outwards from a site of In, with 3 Se at 2.52 Å. One In lies 1.09 Å outwards from a site of In, with 3 Se at 2.52 Å. Those two sites are 2.80 Å apart, one above the other.", "transition": "(+2/0)", "above_the_valence_band_eV": {"HSE06": -0.41, "screened hybrid": -0.05, "r²SCAN+rVV10": -0.74}}]}, "formation_energy_eV_per_formula_unit": {"HSE06": -1.29, "r²SCAN+rVV10": -1.2, "rev-vdW-DF2": -0.89}}, "formation_energy_when_neutral_eV": {"from solid Bi (R-3m)": {"HSE06": 2.23, "r²SCAN+rVV10": 2.27, "rev-vdW-DF2": 2.39}}, "energy_released_as_the_free_neutral_atom_joins_the_sheet_eV": {"HSE06": 0.06, "r²SCAN+rVV10": 0.28, "rev-vdW-DF2": 0.39}, "charge_with_the_Fermi_level_at_mid_gap": {"HSE06": "+1", "screened hybrid": "+1 or 0", "r²SCAN+rVV10": "+1 or 0", "rev-vdW-DF2": "+1"}, "charges_stable_within_the_gap": {"HSE06": [1, 0], "screened hybrid": [1, 0]}, "charge_transition_levels": [{"transition": "(+2/+1)", "from_the_vacuum_eV": {"HSE06": -6.63, "screened hybrid": -6.8, "r²SCAN+rVV10": -6.67, "rev-vdW-DF2": -6.46, "r²SCAN+rVV10 with spin–orbit coupling": -6.87}, "above_the_valence_band_eV": {"HSE06": -0.2, "screened hybrid": 0.14, "r²SCAN+rVV10": -0.4, "rev-vdW-DF2": -0.3, "r²SCAN+rVV10 with spin–orbit coupling": -0.63}, "below_the_conduction_band_eV": {"HSE06": 2.46, "screened hybrid": 3.04, "r²SCAN+rVV10": 2.47, "rev-vdW-DF2": 1.76, "r²SCAN+rVV10 with spin–orbit coupling": 2.68}, "notes_on_the_results": {"caution": ["In HSE06 and the screened hybrid the perfect sheet's own level for trapped holes is deeper than this one or within 0.2 eV of it, so in this step the defect holds them little better, if at all."]}}, {"transition": "(+1/0)", "from_the_vacuum_eV": {"HSE06": -5.19, "screened hybrid": -5.3, "r²SCAN+rVV10": -5.22, "rev-vdW-DF2": -5.21, "r²SCAN+rVV10 with spin–orbit coupling": -5.26}, "above_the_valence_band_eV": {"HSE06": 1.25, "screened hybrid": 1.65, "r²SCAN+rVV10": 1.05, "rev-vdW-DF2": 0.95, "r²SCAN+rVV10 with spin–orbit coupling": 0.98}, "below_the_conduction_band_eV": {"HSE06": 1.02, "screened hybrid": 1.53, "r²SCAN+rVV10": 1.02, "rev-vdW-DF2": 0.51, "r²SCAN+rVV10 with spin–orbit coupling": 1.07}}, {"transition": "(0/-1)", "caution": "Some of these results are doubtful; see the notes after them.", "from_the_vacuum_eV": {"HSE06": -3.72, "screened hybrid": -3.64, "r²SCAN+rVV10": -3.79, "r²SCAN+rVV10 with spin–orbit coupling": -3.72}, "above_the_valence_band_eV": {"HSE06": 2.72, "screened hybrid": 3.3, "r²SCAN+rVV10": 2.48, "r²SCAN+rVV10 with spin–orbit coupling": 2.52}, "below_the_conduction_band_eV": {"HSE06": -0.45, "screened hybrid": -0.13, "r²SCAN+rVV10": -0.41, "r²SCAN+rVV10 with spin–orbit coupling": -0.47}, "notes_on_the_results": {"caution": ["At the charge -1 the carrier is lower when spread over the cell in HSE06 and r²SCAN+rVV10, where a higher state that holds it is counted. At the charge -1 the same atoms were 0.6 eV lower as another defect, in r²SCAN+rVV10's rough search, which isn't counted."]}}], "agreement_of_the_methods": "HSE06, r²SCAN+rVV10 and rev-vdW-DF2 agree on the sign of the formation energy from the elements, and span 0.16 eV, or 7% of the largest. HSE06, screened hybrid, r²SCAN+rVV10 and rev-vdW-DF2 agree on its charge at mid-gap, though a level lies close to there. From the vacuum, the 4 functionals' (+2/+1) levels span 0.34 eV, or 15% of HSE06's gap. From the vacuum, the 4 functionals' (+1/0) levels span 0.11 eV, or 5% of HSE06's gap. From the vacuum, the 3 functionals' (0/-1) levels span 0.15 eV, or 7% of HSE06's gap.", "states": [{"charge": 2, "method": "HSE06", "net_spin_μB": 1, "structure": "One Bi lies 1.82 Å beyond the sheet's outer plane of atoms, bridging two atoms, with 2 Se at 2.71 Å. The sheet bends by 0.2 Å across the cell.", "largest_moments_μB": ["Bi 0.82"], "Bader_charges_e": ["Bi +0.90"], "one_electron_levels_in_the_gap_eV": {"HSE06": ["1.62: up, empty, 38% on Bi, 32% on Se, 31% on In", "1.73: up, empty, 41% on Bi, 31% on In, 28% on Se", "1.19: down, empty, 67% on Bi, 19% on Se, 13% on In", "1.80: down, empty, 35% on Bi, 33% on In, 32% on Se", "1.92: down, empty, 37% on Bi, 35% on In, 27% on Se"], "r²SCAN+rVV10 with spin–orbit coupling": ["0.34: empty", "1.29: empty", "1.51: empty", "1.73: empty", "1.79: empty"]}, "charge_correction_eV": 2.92, "nearest_atoms": ["Bi 0.00 0.00 4.32", "Se 1.89 0.01 2.38", "Se -1.89 0.01 2.38", "In 0.00 1.43 0.99", "Se 0.00 -3.51 2.61", "Se 0.00 3.51 2.56"]}, {"charge": 1, "method": "HSE06", "net_spin_μB": 2, "structure": "One Bi lies 2.43 Å beyond the sheet's outer plane of atoms, in line with a site of Se along the normal, with 1 Se at 2.69 Å.", "largest_moments_μB": ["Bi 1.81"], "Bader_charges_e": ["Bi +0.53"], "one_electron_levels_in_the_gap_eV": {"HSE06": ["2.16: up, empty, 48% on Se, 40% on In, 13% on Bi", "1.96 (×2): down, empty, 78% on Bi, 13% on Se, 9% on In"], "r²SCAN+rVV10 with spin–orbit coupling": ["1.18 (×2): empty"]}, "charge_correction_eV": 0.78, "nearest_atoms": ["Bi 0.00 0.00 5.02", "Se 0.00 -0.01 2.33", "In -2.20 1.27 1.29", "In 2.21 1.27 1.29", "In 0.00 -2.55 1.29"], "next_states_found": [{"higher_by_eV": {"HSE06": 0.3}, "net_spin_μB": 0, "structure": "One Bi lies 1.90 Å beyond the sheet's outer plane of atoms, bridging two atoms, with 2 Se at 2.77 Å."}]}, {"charge": 0, "method": "HSE06", "net_spin_μB": 3, "structure": "One Bi lies 3.16 Å beyond the sheet's outer plane of atoms, in a hollow, with 3 Se at 3.92 Å. No covalent bond's length joins the Bi to the sheet.", "largest_moments_μB": ["Bi 2.74"], "Bader_charges_e": ["Bi +0.06"], "one_electron_levels_in_the_gap_eV": {"HSE06": ["0.67 (×2): up, filled, 89% on Bi, 8% on Se", "0.85: up, filled, 75% on Bi, 16% on Se, 8% on In"], "r²SCAN+rVV10 with spin–orbit coupling": ["0.19: filled", "0.72: filled", "1.54: filled"]}, "nearest_atoms": ["Bi 0.00 0.00 5.81", "Se 2.02 1.17 2.66", "Se 0.00 -2.34 2.66", "Se -2.03 1.17 2.66", "In 0.00 2.33 1.41", "In 2.02 -1.17 1.41", "In -2.02 -1.17 1.41"], "next_states_found": [{"higher_by_eV": {"HSE06": 0.07}, "net_spin_μB": 1, "structure": "One Se lies 0.55 Å outwards and 1.21 Å sideways from a site of Se, with 1 Bi at 2.65 Å and 2 In at 2.67 Å. From it, that site's other neighbours are 1 In at 4.00 Å. One Bi lies 1.50 Å outwards and 1.26 Å sideways from a site of Se, with 1 Se at 2.65 Å and 1 In at 2.86 Å. The sheet bends by 0.2 Å across the cell."}, {"higher_by_eV": {"HSE06": 0.44}, "net_spin_μB": 1, "structure": "One Bi lies 2.43 Å beyond the sheet's outer plane of atoms, leaning from its nearest atom, with 1 Se at 2.71 Å."}]}, {"charge": -1, "method": "HSE06", "net_spin_μB": 2, "structure": "One Bi lies 2.61 Å beyond the sheet's outer plane of atoms, leaning from its nearest atom, with 1 Se at 2.79 Å. The sheet bends by 0.1 Å across the cell.", "largest_moments_μB": ["Bi 1.79", "Se 0.05", "Se 0.05"], "Bader_charges_e": ["Bi +0.22"], "one_electron_levels_in_the_gap_eV": {"HSE06": ["0.05: up, filled, 66% on Se, 34% on In", "0.58: up, filled, 74% on Bi, 17% on Se, 9% on In", "0.71: up, filled, 68% on Bi, 20% on Se, 12% on In", "1.43: up, filled, 46% on In, 32% on Se, 23% on Bi", "0.05: down, filled, 66% on Se, 34% on In", "1.59: down, filled, 51% on In, 35% on Se, 14% on Bi"], "r²SCAN+rVV10 with spin–orbit coupling": ["0.04 (×2): filled", "0.39: filled", "0.91: filled", "1.50: filled", "1.56: filled", "2.01: empty"]}, "charge_correction_eV": 0.67, "nearest_atoms": ["Bi 0.00 0.00 5.37", "Se -1.64 0.95 3.33", "Se 0.05 -2.40 2.71", "Se 2.11 1.16 2.71", "In -2.00 -1.06 1.58", "In -0.09 2.26 1.58"], "next_states_found": [{"higher_by_eV": {"HSE06": 0.0}, "net_spin_μB": 0, "structure": "One Se lies 0.89 Å outwards and 0.70 Å sideways from a site of Se, with 2 In at 2.66 and 2.71 Å and 1 Bi at 2.67 Å. From it, that site's other neighbours are 1 In at 3.71 Å. One Bi lies 2.09 Å beyond the sheet's outer plane of atoms, bridging two atoms, with 2 Se at 2.67 and 2.72 Å. Of the host's atoms, these have drawn together: In–In from 4.04 to 2.90 Å. Of the host's atoms, these have drawn apart: In–Se from 2.65 to 3.24 Å."}]}], "lowest_neutral_shapes_of_the_search": [{"method": "r²SCAN+rVV10, roughly, in the small cell", "above_the_lowest_eV": 0.0, "net_spin_μB": 3, "structure": "One Bi lies 2.98 Å beyond the sheet's outer plane of atoms, in a hollow, with 3 Se at 3.73 (×2) and 3.86 Å. No covalent bond's length joins the Bi to the sheet."}, {"method": "r²SCAN+rVV10, roughly, in the small cell", "above_the_lowest_eV": 0.38, "net_spin_μB": 1, "structure": "One Se lies 0.62 Å outwards and 1.17 Å sideways from a site of Se, with 2 In at 2.63 and 2.67 Å and 1 Bi at 2.69 Å. From it, that site's other neighbours are 1 In at 3.94 Å. One Bi lies 1.35 Å beyond the sheet's outer plane of atoms, bridging two atoms, with 2 Se at 2.69 and 3.16 Å and 1 In at 2.84 Å."}, {"method": "r²SCAN+rVV10, roughly, in the small cell", "above_the_lowest_eV": 0.43, "net_spin_μB": 1, "structure": "One Bi lies 2.26 Å beyond the sheet's outer plane of atoms, leaning from its nearest atom, with 1 Se at 2.72 Å."}, {"method": "r²SCAN+rVV10, roughly, in the small cell", "above_the_lowest_eV": 0.43, "net_spin_μB": 1, "structure": "One Bi lies 2.33 Å beyond the sheet's outer plane of atoms, leaning from its nearest atom, with 1 Se at 2.70 Å."}], "run_times": ["r²SCAN+rVV10 single point in our DFT code (36 atoms): 12 s on 4 vCPUs (AMD EPYC).", "r²SCAN+rVV10 rough relaxations of the search, up to eight in turn, in our DFT code, 23 runs (37 atoms): 112 to 8,598 s each on 4 vCPUs (AMD EPYC, Intel Xeon).", "relaxations with a learned potential, and not DFT (37 atoms): 7 s on one shared H100.", "relaxations with the learned potential PET-MAD, and not DFT (37 atoms): 116 s on 16 vCPUs (AMD EPYC).", "r²SCAN+rVV10 single point in our DFT code, 6 runs (144 to 145 atoms): 79 to 291 s each on 16 vCPUs (AMD EPYC, Intel Xeon).", "r²SCAN+rVV10 relaxation in our DFT code, 10 runs (145 atoms): 210 to 1,487 s each on 16 vCPUs (AMD EPYC, Intel Xeon).", "HSE06 single point in our DFT code (144 atoms): 15 s on one H200.", "HSE06 relaxation in our DFT code, 15 runs (145 atoms): 18 to 57 s each on one H200.", "r²SCAN+rVV10 relaxation in our DFT code, in which at least one calculation stopped for want of memory, 2 runs (145 atoms): 546 to 1,613 s each on 16 vCPUs (AMD EPYC, Intel Xeon).", "r²SCAN+rVV10 relaxation in our DFT code (145 atoms): 30 s on one H200.", "r²SCAN+rVV10 relaxation in our DFT code (145 atoms): 43 s on one H100.", "HSE06 relaxation in our DFT code (145 atoms): 33 s on one H100.", "HSE06 search for a lower electronic state in our DFT code, 4 runs (145 atoms): 44 to 53 s each on one H200.", "r²SCAN+rVV10 search for a lower electronic state in our DFT code, 4 runs (145 atoms): 390 to 1,254 s each on 16 vCPUs (AMD EPYC, Intel Xeon).", "screened hybrid single point in our DFT code (144 atoms): 53 s on one H200.", "screened hybrid single point with a search for a lower electronic state in our DFT code, 4 runs (145 atoms): 151 to 188 s each on one H200.", "rev-vdW-DF2 single point in our DFT code (144 atoms): 48 s on 16 vCPUs (AMD EPYC).", "rev-vdW-DF2 relaxation with a search for a lower electronic state in our DFT code, 4 runs (145 atoms): 296 to 589 s each on 16 vCPUs (AMD EPYC, Intel Xeon).", "r²SCAN+rVV10 spin–orbit single point in our DFT code (144 atoms): 18 s on one H200.", "r²SCAN+rVV10 spin–orbit single point with a search for a lower electronic state in our DFT code, 4 runs (145 atoms): 50 to 135 s each on one H200.", "HSE06 search for a lower electronic state in our DFT code, 3 runs (145 atoms): 52 to 87 s each on one H100.", "HSE06 search for a lower electronic state in our DFT code, in which at least one calculation stopped for want of memory, 2 runs (145 atoms): 885 to 1,093 s each on 16 vCPUs (AMD EPYC).", "r²SCAN+rVV10 search for a lower electronic state in our DFT code, in which at least one calculation stopped for want of memory (145 atoms): 255 s on 16 vCPUs (AMD EPYC).", "r²SCAN+rVV10 search for a lower electronic state in our DFT code (145 atoms): 451 s on 60 vCPUs (Intel Xeon)."]}